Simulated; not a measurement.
{"formula": "ScZrSi", "space_group": "P-62m", "property": "orbital make-up of the electronic states", "method": {"name": "r²SCAN, with Löwdin's projections of the states", "program": "our DFT code", "known_error": "In our tests on 61 crystals, our DFT code and VASP agreed within 0.05 eV on a centre and 1 point on a share nine times in ten, but another choice of orbitals often changes a share by 10 to 60% of itself, and typically moves a centre by 0.1 eV, or by 0.3 for an early metal's d and 0.7 for a metal's p."}, "notes": ["Our DFT code projects the states on free atoms' orbitals, made orthogonal by Löwdin's method, and our own script averages over energy, so counts and shares are approximate.", "A shell's centre is the mean energy of the middle 80% of its filled states, over all its element's atoms, and its marks are the means around their 10% and 90% points. Its count includes its share of the bonds, so a formally empty shell has one too.", "Energies are from the Fermi level, and states are counted down to −17 eV. A shell may have gaps between its marks, so its centre is a mean and needn't be a level. Weight in a distant band can pull a mark far out, and the centre too.", "Densities of states are of both spins, and are converged to about 5%, except beside narrow peaks and in dips. Those at the Fermi level are averaged over about 0.1 eV, so beside a steep edge they take in its tail.", "The rest of the states lies in shells that aren't named, such as most elements' outer s, or in no orbital, as between the atoms. Most metals' empty p shells aren't projected on, so their neighbours' counts and shares take in part of that weight.", "The d shell of Sc is wide enough to take in part of the neighbours' states, so its weight in the filled states and at the Fermi level can be too high."], "caution": "The crystal's structure or ground state is in some doubt; see the notes after the results.", "structure": {"cell": {"a": 7.342, "c": 3.796}, "sites": [["Sc", "3f", 0.2594, 0, 0], ["Zr", "3g", 0.5945, 0, 0.5], ["Si", "1b", 0, 0, 0.5], ["Si", "2c", "1/3", "2/3", 0]], "relaxed_in": "r²SCAN", "starting_structure": "a calculated one from the Alexandria database"}, "values": {"filled_shells": {"Sc 3d": {"electrons_per_atom": 1.9, "centre_eV": -1.39, "lower_mark_eV": -4.8, "upper_mark_eV": -0.2}, "Zr 4d": {"electrons_per_atom": 3.1, "centre_eV": -1.37, "lower_mark_eV": -4.5, "upper_mark_eV": -0.2}, "Si 3p": {"electrons_per_atom": 3.2, "centre_eV": -2.4, "lower_mark_eV": -3.8, "upper_mark_eV": -1.2}}, "states_at_the_fermi_level_per_eV_per_atom": 0.76, "mean_states_per_eV_per_atom_in_ranges_from_the_fermi_level": {"−1.5 to 0 eV": 0.8, "−0.3 to 0 eV": 1.08, "0 to 0.3 eV": 0.5, "0 to 1.5 eV": 0.49}, "shares_at_the_fermi_level_percent": {"Zr 4d": 48, "Sc 3d": 34, "Si 3p": 6, "the rest": 12}, "states_at_the_fermi_level_per_eV_per_atom_of_its_element": {"Sc 3d": 0.78, "Zr 4d": 1.1, "Si 3p": 0.14}}, "ground_state": {"method": "r²SCAN", "program": "our DFT code", "energy_above_hull_meV_per_atom": 62, "magnetic_order": "antiferromagnetic"}, "notes_on_the_results": {"notes": ["Within 1.5 eV of the Fermi level the density of states, per eV and atom and averaged over about 0.1 eV, is highest (1.43) at −0.50 eV. It stays above half of that from −0.83 to +0.03 eV. Within 1.5 eV of the Fermi level it is lowest (0.24) at −1.00 eV.", "The remaining notes are on the crystal's structure and ground state.", "DFT often gives a metal weak moments that the real one lacks, so this one's may not be real."]}, "run_times": {"this_property": ["Our DFT code, r²SCAN single point with density of states (18 atoms, 180 k-points, 1,089-point k-mesh for the density of states, spin-polarised): 2.2 min on 16 vCPUs (AMD EPYC)."]}}